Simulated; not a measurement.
{"formula": "BaTiO3", "space_group": "P4mm", "property": "a dopant's or impurity's charge states, levels and formation energy", "of": {"defect": "interstitial Na"}, "series": ["Guests between the atoms in BaTiO3 (P4mm)", "Na between the atoms in different crystals"], "results": {"r²SCAN": {"method": {"name": "r²SCAN supercell at one k-point, searched from several starting structures in PBEsol, corrected for its size, and set against HSE06's band edges, with the energies of the states that are stable or nearly so from a larger supercell of 130 atoms", "program": "VASP 6.6.1 for the supercells and the alignment of the band edges, and our DFT code for the host's permittivities, gap in HSE06 and competing phases, with our own scripts for the search, the relaxations and the size correction", "known_error": "As it's run here, against 10 measured levels of interstitials (all in Si or Ge), this method was 0.08 eV off on average, or 7% of the gap (18% at worst), where guessing mid-gap is 27% off. Any that it didn't find in the gap (2) count as at its edge. That passed our mark. The tests of the method as it's run here weren't blind: the calculation, and our rules for which values count, were refined after results on those cases had been seen, though nothing was fitted to them. Formation energies were checked only for 8 interstitial 3d metals in Si, and were 0.43 eV (16%) from measured ones on average, and mostly too low.", "formation_energies": "They are VASP's, all lowered by 0.16 eV, which is our DFT code's difference from it on single points at a charge of +1, each with its own elements. That is because VASP's PAW files here are lighter."}, "values": {"host_band_gap_in_HSE06_eV": 3.31, "stable_charges": [1, 0], "transition_levels": [{"charges": "+1/0", "rests_on": "a hydrogen-like model with r²SCAN's band mass", "above_valence_band_eV": 3.31, "below_conduction_band_eV": 0.0, "kind": "shallow donor"}], "formation_energy_with_fermi_level_at_valence_band_top_eV": {"+1": -0.24, "0": 3.07}, "formation_energy_with_fermi_level_in_mid_gap_eV": 1.41, "growth_for_these_energies": {"favours_the_defect": "most", "chemical_potentials_from_elements_at_0_K_eV": {"Na": 0.0}, "in_equilibrium_with": ["elemental Na"]}}, "bader_charges": {"method": "Bader's partition of r²SCAN's density in our DFT code, on VASP's structures and spins, in units of e. They are usually much smaller than formal charges.", "by_the_cell's_charge": {"+1": {"guest": 0.81, "nearest_neighbours": [{"element": "Ba", "count": 2, "mean_charge": 1.53, "in_the_perfect_crystal": 1.57}, {"element": "O", "count": 4, "mean_charge": -1.33, "in_the_perfect_crystal": -1.3}]}}}, "second_code": {"method": "Our DFT code repeated the stable states in r²SCAN as single points on VASP's structures and spins, with its own PAW files and its own energies of the elements. It then searched each for a lower electronic state, with the spin free and the atoms held. The structures, the band edges, any change in a larger supercell and any hydrogen-like estimate are taken from the first calculation, so those aren't checked.", "formation_energy_from_the_elements_in_mid_gap": {"dft_eV": 1.41, "difference_as_percent": -10.2}, "search_by_charge": {"+1": "It found no state more than 0.05 eV lower."}}}, "HSE06": {"method": {"name": "HSE06 supercell at one k-point, with the atoms relaxed from where r²SCAN left them after a search in PBEsol, and corrected for its size, with r²SCAN's changes of energy in a larger supercell of 130 atoms", "program": "Our DFT code, after the semilocal runs in VASP 6.6.1, with our own scripts for the search, the relaxations and the size correction", "known_error": "As it's run here, against 9 measured levels of interstitials (all in Si or Ge), this method was 0.13 eV off on average, or 12% of the gap (28% at worst), where guessing mid-gap is 26% off. Any that it didn't find in the gap (2) count as at its edge. That missed our pass mark, since it lacked over a fifth of the levels. It gave no value for 1 more. The tests of the method as it's run here weren't blind: the calculation, and our rules for which values count, were refined after results on those cases had been seen, though nothing was fitted to them."}, "values": {"host_band_gap_eV": 3.35, "stable_charges": [1, 0], "transition_levels": [{"charges": "+1/0", "rests_on": "a hydrogen-like model with r²SCAN's band mass", "above_valence_band_eV": 3.35, "below_conduction_band_eV": 0.0, "kind": "shallow donor"}]}}, "DD-RSH-CAM": {"method": {"name": "DD-RSH-CAM supercell at one k-point, with the atoms relaxed from where r²SCAN left them after a search in PBEsol, and corrected for its size, with r²SCAN's changes of energy in a larger supercell of 130 atoms", "program": "Our DFT code, after the semilocal runs in VASP 6.6.1, with our own scripts for the search, the relaxations and the size correction", "known_error": "As it's run here, against 9 measured levels of interstitials (all in Si or Ge), this method was 0.23 eV off on average, or 20% of the gap (54% at worst), and mostly too high, where guessing mid-gap is 26% off. Any that it didn't find in the gap (2) count as at its edge. That missed our pass mark, since it lacked over a fifth of the levels. It gave no value for 1 more. The tests of the method as it's run here weren't blind: the calculation, and our rules for which values count, were refined after results on those cases had been seen, though nothing was fitted to them."}, "values": {"host_band_gap_eV": 4.31, "stable_charges": [1, 0], "transition_levels": [{"charges": "+1/0", "above_valence_band_eV": 3.63, "below_conduction_band_eV": 0.68}], "capture_of_a_carrier": {"charge_before": 0, "captures": "hole", "zero_phonon_line_eV": 3.63, "relaxation_energy_eV": 1.21, "mean_phonon_energy_meV": 83, "huang_rhys_factor": 14.6, "classical_barrier_to_nonradiative_capture_eV": 1.22, "emission_peak_if_radiative_eV": 2.43, "emission_width_at_300_K_eV": 0.77}}}}, "formation_energy_from_the_elements_in_mid_gap": {"about": "The guest comes from its element at 0 K, and any atom that it replaces returns to its own, so no compound limits their chemical potentials. The Fermi level is in the middle of HSE06's gap, and each method has its own lowest charge there. The elements have r²SCAN's structures and magnetic orders in each method, but for weak moments and moves worth under 0.05 eV, and any change that r²SCAN found in a larger supercell is added in each. Unless it's noted otherwise, the r²SCAN and rev-vdW-DF2 values are VASP's, shifted by our DFT code's difference from it on single points in r²SCAN. The HSE06 value comes from the same code and supercells as its levels, with no dispersion forces. The rev-vdW-DF2 value comes from single points in VASP on r²SCAN's structures and spins, at each charge within 0.5 eV of the lowest in r²SCAN. HSE06's and rev-vdW-DF2's formation energies haven't been checked against measurements.", "r²SCAN": {"program": "VASP, shifted towards our DFT code", "charge": 1, "energy_eV": 1.41}, "HSE06": {"program": "our DFT code", "charge": 1, "energy_eV": 1.49, "by_charge_with_fermi_level_at_valence_band_top_eV": {"+1": -0.18}}, "rev-vdW-DF2": {"program": "VASP, shifted towards our DFT code", "charge": 1, "energy_eV": 1.65}, "agreement": {"on_the_sign": "they agree", "spread_eV": 0.24, "spread_as_percent_of_the_mean_size": 16}}, "explaining_quantities": {"about": "These are for the first supercell, and the charges that came out stable, except those whose energy is only an estimate. Each functional relaxes from the last one's structure, and stops once it's predicted to gain under 8 meV more (16 in r²SCAN, after its first step), so distances may be a few hundredths of an Å off its own minimum, or still the last one's. One k-point can split bonds that should be equal, by as much as 6% for a soft centre in a narrow gap, and so a splitting of that size doesn't show a real distortion. A guest's move off its site may be false too. Orbitals are Kohn–Sham ones at the supercell's one k-point, which misses the band edges, and count from that functional's own valence-band top with no correction for the cell's charge, so they aren't transition levels. The nearest atoms needn't all be bonded.", "host_band_edges_on_r²SCAN's_structure_with_the_mean_potentials_aligned": {"r²SCAN": {"valence_band_top_eV": 0.0, "conduction_band_bottom_eV": 2.18}, "HSE06": {"valence_band_top_eV": -0.72, "conduction_band_bottom_eV": 2.58}}, "r²SCAN": {"moments_and_shares": "within VASP's atomic spheres", "by_charge": {"+1": {"nearest_atoms_Å": {"O": [2.06, 2.06, 2.06, 2.06], "Ba": [2.46, 2.48]}, "largest_move_of_a_host_atom_Å": 0.43, "the_cell's_moment_μB": 0, "highest_filled_orbital": {"eV": -0.33, "percent_on_the_guest": 0}, "lowest_empty_orbital": {"eV": 2.49, "percent_on_the_guest": 0}}}}, "HSE06": {"moments_and_shares": "Hirshfeld's and Voronoi's, in our DFT code", "by_charge": {"+1": {"nearest_atoms_Å": {"O": [2.06, 2.06, 2.07, 2.07], "Ba": [2.52, 2.52]}, "largest_move_of_a_host_atom_Å": 0.48, "the_cell's_moment_μB": 0, "highest_filled_orbital": {"eV": -0.34, "percent_on_the_guest": 0}, "lowest_empty_orbital": {"eV": 3.73, "percent_on_the_guest": 0}}}}, "DD-RSH-CAM": {"moments_and_shares": "Hirshfeld's and Voronoi's, in our DFT code", "by_charge": {"+1": {"nearest_atoms_Å": {"O": [2.05, 2.05, 2.06, 2.06], "Ba": [2.52, 2.52]}, "largest_move_of_a_host_atom_Å": 0.49, "the_cell's_moment_μB": 0, "highest_filled_orbital": {"eV": -0.36, "percent_on_the_guest": 0}, "lowest_empty_orbital": {"eV": 4.7, "percent_on_the_guest": 0}}, "0": {"nearest_atoms_Å": {"O": [2.05, 2.06, 2.08, 2.08], "Ba": [2.53, 2.53]}, "largest_move_of_a_host_atom_Å": 0.52, "the_cell's_moment_μB": 1, "moment_on_the_guest_μB": 0.01, "highest_filled_orbital": {"eV": 1.79, "percent_on_the_guest": 1}, "lowest_empty_orbital": {"eV": 4.83, "percent_on_the_guest": 0}}}}}, "structure": {"host": {"relaxed_in": "r²SCAN", "relaxed_by": "our DFT code", "cell": {"a": 3.972, "c": 4.113}, "sites": [["Ba", "1a", 0, 0, 0], ["Ti", "1b", 0.5, 0.5, 0.4818], ["O", "1b", 0.5, 0.5, 0.0394], ["O", "2c", 0.5, 0, 0.5223]], "starting_structure": "a measured one from the Crystallography Open Database"}, "defect_in_r²SCAN": {"supercell_vectors_Å": [[-3.972, -7.944, -4.113], [3.972, -7.944, 4.113], [-7.944, 3.972, 4.113]], "the_16_nearest_atoms_from_the_guest_by_charge_Å": {"+1": [["O", -2.06, 0.0, 0.07], ["O", 0.02, -2.06, 0.05], ["O", 2.06, 0.02, 0.07], ["O", 0.01, 2.06, 0.07], ["Ba", 0.02, 0.03, 2.46], ["Ba", -0.02, -0.01, -2.48], ["Ti", 2.0, 2.0, -0.11], ["Ti", 2.0, -2.02, -0.11], ["Ti", -2.03, -2.0, -0.11], ["Ti", -2.02, 2.02, -0.1], ["O", 1.96, 1.97, -1.94], ["O", -1.97, -1.97, -1.95], ["O", -1.97, 1.98, -1.94], ["O", 1.98, -1.97, -1.95], ["O", -1.96, -1.96, 2.18], ["O", 1.98, -1.97, 2.22]]}}}, "notes": {"on all the methods": ["By its imaginary polar vibration the perfect crystal would distort at 0 K, and these numbers are for the undistorted form.", "Charges from +1 to −1 were calculated, in a supercell of 60 atoms whose images lie 9.8 Å apart. There, at one mean-value k-point, away from Γ, VASP relaxed 22 defect structures with PBEsol, and then, with r²SCAN, the best at each charge that the defect held. A relaxation stops, often at its first step in the second functional, once it is predicted to gain under 4 meV more in the first or 8 meV in the second (16 after its first step), and that gain is counted. One that runs out of steps may have up to 50 meV left. The size correction (after Kumagai and Oba) uses a static permittivity taken as 21 to over 200 by axis. In our DFT code's perturbation theory with r²SCAN a polar vibration is imaginary, at 130i cm⁻¹, so the crystal has no static permittivity of its own, and that vibration is taken as real and very soft. Of the structures in PBEsol, 12 began from random places, at a charge of +1. Where PBEsol left other forms near the best there, the lowest few were relaxed in r²SCAN too. That stage found no clearly lower state that is counted.", "Only its likeliest places and some random ones were calculated, so a lower one may have been missed.", "A guest that takes a host atom's site, and leaves that atom between the others, can count as this defect too, but the search often misses such forms. The values aren't compared with those of the two as separate defects, which may cost less.", "Only the nearest neighbours are listed, so longer bonds may be left out.", "Every value leaves out spin–orbit coupling, which in r²SCAN hardly changes the host's gap.", "The host was relaxed with its symmetry kept. On a coarser k-mesh that both codes took, VASP's gap with the supercell's PAW files differs from our DFT code's in HSE06 by −0.095 eV (−2.9%), and in DD-RSH-CAM by −0.104 eV (−2.4%). The conduction-band bottom is set by our DFT code's gap, so depths below it from VASP's cells would change by as much against VASP's own.", "DD-RSH-CAM's share of exact exchange comes from the electronic permittivity in r²SCAN, and wasn't made self-consistent. Fitted to the screening in the random-phase approximation on r²SCAN's bands, its inverse range is 1.45 Å⁻¹.", "The search can still miss a lower structure. In 91 settled defects of a random sample, twelve further random starting structures at each charge that they held lowered the least energy at some Fermi level by over 0.1 eV in 11, in r²SCAN's first supercell. The median of those falls was 0.4 eV (17% of the gap), and the largest 1.9 eV. Counting unstable charges too, 27 of 424 states fell by over 0.1 eV. This record's values include no such further random structures.", "To scale any error here, 0.1 eV is 3% of this crystal's gap in HSE06. The tests and other runs of ours that the methods' notes cite mostly used earlier builds of the programs."], "on r²SCAN": ["Aligned by the mean electrostatic potential, HSE06's valence-band top lies 0.73 eV below r²SCAN's, and its conduction-band bottom 0.40 eV above r²SCAN's, whose gap is 2.18 eV with the supercell's settings. Unless it is said below, a deep level stays put while those edges move, so its depth changes by that edge's shift.", "With r²SCAN, VASP also relaxed the states that are stable or nearly so in a larger supercell, of 130 atoms whose images lie 12.6 Å apart, and corrected them likewise. That changed their energies by −0.06 eV at +1. The results include those changes, while the structures are the first cell's. Any other charge takes the change of the nearest one that was repeated. Counting from the valence-band top, the first cell alone gave (+1/0) shallow, under 0.01 eV from the conduction-band bottom by a hydrogen-like model.", "The level (+1/0) is shallow: no deeper state of its electron was found by a search that began in PBEsol, and a hydrogen-like model with a calculated band mass of 0.67 free-electron masses binds it by under 0.01 eV.", "At a charge of +1, it has 4 O at 2.06 Å and 2 Ba at 2.47 Å.", "With the Fermi level less than 0.24 eV above the valence-band top its energy is below zero, so it would form until it had pushed the Fermi level back.", "In such a compound of Ti, HSE06's gap may be too wide as well as too narrow, and the levels' depths err with it. The edges' error also passes into the formation energies of charged states, and of those with a shallow or localised carrier.", "The chemical potentials rest on energies at 0 K in r²SCAN, by our DFT code, of the elements, the host and any competing phases, each relaxed within its symmetry and searched for lower magnetic states in small cells. Those phases were picked from lists of known and predicted crystals by earlier calculations and learned potentials' estimates, so one may have been missed. Unmeasured cells that seem to be only the host with a little of the guest weren't counted."], "on HSE06": ["Our DFT code then relaxed the perfect cell and two of the defect's structures in HSE06, on the same lattice. The perfect cell's atoms moved by up to 0.03 Å, which gained 0.16 eV, and the defect's structures were given the same moves beforehand. The valence-band top and the gap of 3.35 eV are HSE06's by our DFT code for the crystal's own cell, whose atoms were relaxed likewise, but on a k-mesh and with its symmetry kept. That widened the gap by 0.04 eV.", "At each structure's end our DFT code searched for a lower electronic state, with the net spin free. The atoms were held in that search, so it can miss a state that is lower only once they have moved. For the states that count it found none more than 0.03 eV lower.", "With r²SCAN, VASP also relaxed the states that are stable or nearly so in a larger supercell, of 130 atoms whose images lie 12.6 Å apart, and corrected them likewise. That changed their energies by −0.06 eV at +1. HSE06 wasn't run in that cell, and its energies at those charges are given the same changes. Any other charge takes the change of the nearest one that was repeated.", "As the Fermi level rises through the gap, the defect's charge goes from +1 to 0. (+1/0) is shallow: no deeper state of its electron was found, and a hydrogen-like model with a calculated band mass of 0.67 free-electron masses binds it by under 0.01 eV. No negative state was found to be stable in the gap.", "Counting from the valence-band top, the study from r²SCAN's energies, in HSE06's gap of 3.31 eV on r²SCAN's structure, has (+1/0) shallow, under 0.01 eV from the conduction-band bottom by a hydrogen-like model.", "At a charge of +1, it has 4 O at 2.06 Å.", "In HSE06 some of the charge is in a band at a charge of 0, so that state is left out.", "The defect's own relaxation in HSE06 gained 0.06 eV at +1.", "These further numbers aren't settled. A state at a charge of 0 isn't counted, since some of the charge is in a band. If it is counted, then by HSE06's own states, at +1 and 0, (+1/0) lies 0.17 eV inside the conduction band. The energy of so spread an electron depends on the cell. At its one k-point, the perfect crystal's lowest empty level lies 0.39 eV above the conduction-band bottom, and the electron gains up to 0.17 eV by exchange with itself.", "A shallow level's depth isn't the hybrid's own, since the model takes the mass and permittivity that the study in r²SCAN used. In such a compound of Ti, HSE06's gap may be too wide as well as too narrow, and the levels' depths err with it."], "on DD-RSH-CAM": ["Our DFT code then relaxed the perfect cell and two of the defect's structures in DD-RSH-CAM, on the same lattice. The perfect cell's atoms moved by up to 0.04 Å, which gained 0.24 eV, and the defect's structures were given the same moves beforehand. The valence-band top and the gap of 4.31 eV are DD-RSH-CAM's by our DFT code for the crystal's own cell, whose atoms were relaxed likewise, but on a k-mesh and with its symmetry kept. That widened the gap by 0.05 eV. DD-RSH-CAM's share of exact exchange falls from 100% at short range to 18% at long range, which is the inverse of the crystal's electronic permittivity, and is half way between at 0.3 Å. Where a band edge is made of d levels whose shell isn't full, DD-RSH-CAM's gap can be far too wide: by 1 to 3 eV in the monoxides from MnO to NiO (Liu et al., 2020, J. Phys.: Condens. Matter 32, 015502). In our tests it is 0.7 eV too wide in TiO₂, whose shell is empty, and in LiCoO₂, whose cobalt has no moment, it is 6.5 eV where HSE06 gives 4.2.", "At each structure's end our DFT code searched for a lower electronic state, with the net spin free. The atoms were held in that search, so it can miss a state that is lower only once they have moved. For the states that count it found none more than 0.03 eV lower.", "With r²SCAN, VASP also relaxed the states that are stable or nearly so in a larger supercell, of 130 atoms whose images lie 12.6 Å apart, and corrected them likewise. That changed their energies by −0.06 eV at +1. DD-RSH-CAM wasn't run in that cell, and its energies at those charges are given the same changes. Any other charge takes the change of the nearest one that was repeated.", "As the Fermi level rises through the gap, the defect's charge goes from +1 to 0. (+1/0) lies 3.63 eV above the valence-band top and 0.68 eV below the conduction-band bottom. No negative state was found to be stable in the gap.", "Counting from the valence-band top, the study from r²SCAN's energies, in HSE06's gap of 3.3 eV, has (+1/0) shallow, under 0.01 eV from the conduction-band bottom by a hydrogen-like model.", "At a charge of +1, it has 4 O at 2.05 Å. At a charge of 0, with one unpaired electron and 81% of the atoms' spin on one Ti, it has 4 O at 2.05 to 2.08 Å.", "The defect's own relaxation in DD-RSH-CAM gained 0.07 eV at +1 and 0.63 eV at 0.", "At a charge of 0 the defect can capture a hole from the valence-band top, which frees 3.63 eV. The atoms then move, by 1.7 amu^½ Å in mass-weighted distance, and give 1.21 eV to phonons, so the emission peaks at 2.43 eV. Of that relaxation, 0.35 eV is the correction for the cell's size, mostly for the ions' polarisation beyond it. The motion and its forces are only those within the cell. By the forces that set off that motion, the phonons' mean energy is 83 meV, and so the Huang–Rhys factor is 15. That makes the band 0.74 eV wide at half its height in the cold, and 0.77 eV at 300 K. The two states' parabolas cross 1.2 eV up, which is the classical barrier to capture without light. Any error in DD-RSH-CAM's gap passes into these energies. Stiff modes rule the phonons' mean energy, so the Huang–Rhys factor is a lower bound. This hybrid's light, as it's calculated here, wasn't checked against measurement."]}, "run_times": ["HSE06 single point, with a search for lower states, in our DFT code (60 atoms): 391 s on 8 vCPUs (Intel Xeon).", "HSE06 relaxation, with a search for lower states, in our DFT code, 3 runs (60 to 61 atoms): 375 to 1,193 s each on 8 vCPUs (AMD EPYC, Intel Xeon).", "HSE06 band edges of the host in our DFT code (5 atoms): 8 s on 16 vCPUs (AMD EPYC).", "HSE06 relaxation of the host's own cell in our DFT code (5 atoms): 14 s on 8 vCPUs (AMD EPYC).", "HSE06 band edges of the host in our DFT code (5 atoms): 40 s on 8 vCPUs (Intel Xeon).", "DD-RSH-CAM single point, with a search for lower states, in our DFT code, 2 runs (60 to 61 atoms): 142 to 633 s each on 8 vCPUs (AMD EPYC, Intel Xeon).", "DD-RSH-CAM relaxation, with a search for lower states, in our DFT code, 3 runs (60 to 61 atoms): 456 to 3,291 s each on 8 vCPUs (AMD EPYC, Intel Xeon).", "DD-RSH-CAM band edges of the host in our DFT code (5 atoms): 9 s on 16 vCPUs (AMD EPYC).", "DD-RSH-CAM relaxation of the host's own cell in our DFT code (5 atoms): 21 s on 8 vCPUs (AMD EPYC).", "DD-RSH-CAM band edges of the host in our DFT code (5 atoms): 21 s on 8 vCPUs (AMD EPYC).", "HSE06 single point of a reference in our DFT code (1 atoms): 18 s on 8 vCPUs (AMD EPYC).", "r²SCAN single point, with a search for lower states, in our DFT code, 2 runs (60 to 61 atoms): 39 to 49 s each on 8 vCPUs (AMD EPYC).", "r²SCAN single point of a reference in our DFT code (1 atoms): 4 s on 8 vCPUs (AMD EPYC)."]}